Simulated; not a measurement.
{"formula": "Ca4AuSn3", "space_group": "Pmm2", "property": "Mössbauer parameters", "of": {"nucleus": "119Sn"}, "method": {"name": "r²SCAN", "program": "dft", "known_error": "In our tests its isomer shifts missed 27 measured ones by 0.12 mm/s on average, and its splittings were typically a quarter off, and too large for tin(II)."}, "notes": ["The parameters are for atoms at rest. Velocities are for the γ ray of 23.87 keV. The splitting has the sign of eQVzz, for the excited level's tabulated quadrupole moment Q of −132 mb (Stone, IAEA, INDC(NDS)-0833, 2021). A site's number counts its element's sites in the structure's order.", "The isomer shift is against CaSnO₃ or SnO₂, from the density at the nucleus by a straight line that is fitted to the measured shifts of 27 sites. How well it ranks similar crystals hasn't been tested.", "Spin–orbit coupling is left out, which can move the gradients at and beside Au and Sn. In our tests it moved some heavy elements' by next to nothing, and Bi's in Bi₂Se₃ by over half."], "values": {"sites": {"Sn1": {"isomer_shift_mm_per_s": 2.0, "quadrupole_splitting_mm_per_s": 1.24, "Vzz_1e21_V_per_m2": -14.5, "asymmetry": 0.43, "Vzz_axis": "along b"}, "Sn2": {"isomer_shift_mm_per_s": 1.92, "quadrupole_splitting_mm_per_s": 1.43, "Vzz_1e21_V_per_m2": -17.0, "asymmetry": 0.29, "Vzz_axis": "along b"}, "Sn3": {"isomer_shift_mm_per_s": 2.01, "quadrupole_splitting_mm_per_s": 1.27, "Vzz_1e21_V_per_m2": -14.5, "asymmetry": 0.59, "Vzz_axis": "along b"}}, "mean_isomer_shift_mm_per_s": 1.98}, "structure": {"cell": {"a": 4.409, "b": 4.679, "c": 11.381}, "sites": [["Ca", "1a", 0, 0, 0], ["Ca", "1b", 0, 0.5, 0.4765], ["Ca", "1c", 0.5, 0, 0.7082], ["Ca", "1d", 0.5, 0.5, 0.2147], ["Au", "1a", 0, 0, 0.2697], ["Sn", "1b", 0, 0.5, 0.7656], ["Sn", "1c", 0.5, 0, 0.4226], ["Sn", "1d", 0.5, 0.5, 0.9305]], "relaxed_in": "r²SCAN", "starting_structure": "a calculated one from the Alexandria database"}, "ground_state": {"method": "r²SCAN", "program": "dft", "energy_above_hull_meV_per_atom": 52, "magnetic_order": "none"}, "notes_on_the_results": {"notes": ["By Löwdin's projections, Sn1's valence shell holds 1.44 s and 3.17 p electrons, of which the p orbital along the axis of Vzz holds 1.25 electrons, and the two across it 0.96 each on average; Sn2's valence shell holds 1.50 s and 3.48 p electrons, of which the p orbital along the axis of Vzz holds 1.30 electrons, and the two across it 1.09 each on average; Sn3's valence shell holds 1.43 s and 3.17 p electrons, of which the p orbital along the axis of Vzz holds 1.25 electrons, and the two across it 0.96 each on average. These counts move charge from anions to cations, so they compare only between sites with like neighbours, and to about 0.03 electron. In our tests such counts followed large changes of a gradient, but not always those of about 10%. In a few test crystals an s electron was worth about +3.6 mm/s of shift, and a p electron −0.4."]}, "run_times": {"this_property": ["r²SCAN single point with electric field gradients, 2 runs (8 atoms): 10 s (792 k-points) and 21 s (1,690 k-points) on 16 vCPUs (AMD EPYC).", "r²SCAN single point (8 atoms, 384 k-points): 54 s on 4 vCPUs (Intel Xeon).", "Together these used 12 vCPU-minutes."]}}